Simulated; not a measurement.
{"fragment": "SiI2OCH(CH2N(CH3)2)(CH3)", "formula": "SiC5H12NOI2", "face": "NiSi(010)", "about": "Part of a network of reactions for the thermal atomic layer deposition of NiSi on itself. The slab was cut from the crystal at rev-vdW-DF2's lattice (a = 5.156, b = 3.364, c = 5.600 Å), and is 6.7 Å thick, with its lowest 40% of atoms held and Ni and Si outermost. In rev-vdW-DF2 its surface energy is 16% above that of the lowest face that was tried, (111), at chemical potentials midway between those of the film's equilibria with its two neighbouring solids. In rev-vdW-DF2's tests of this slab with Cl, CO and an adatom, a finer k-mesh than the energies' moved an energy of adsorption by up to 0.01 eV (0.9%), a wider cell (where the site was the same) by 0.05 eV (3.9%), and more held layers by 0.03 eV (2.3%), where the percentages are of those energies' mean size. Large adsorbates in the wide cell also shift the top atoms sideways, by up to 0.5 Å, which those tests don't cover. ", "method": "Plane-wave PAW DFT. rev-vdW-DF2 made the structures and vibrations, from starts that learned potentials proposed, and r²SCAN+rVV10, optB88-vdW and RPBE are single points on those structures. optB88-vdW is close kin to rev-vdW-DF2, so their agreement shows little, and RPBE has no dispersion, so it binds large fragments too weakly. A star marks what is adsorbed. Each fragment is alone in its cell on a clean face, where a film that grows is crowded and rough. Energies are electronic, with no zero-point energy unless they say so. The slab is Ni60Si60, with its lowest 48 atoms held, in a cell of 1.73 nm² by 25 Å, with a dipole correction. Its k-mesh is 2×2 shifted for structures and 3×3 shifted for energies, which are extrapolated from a Gaussian smearing of 0.2 eV. Each energy had a search for lower electronic states. rev-vdW-DF2's also tested for a magnet, and the other methods have spin only where it found one. Free molecules and solids were relaxed in rev-vdW-DF2 too, in cells and meshes of their own, and each method has one cutoff for them and the slab. Atoms count as bonded within 1.22 times the sum of their covalent radii plus 0.1 Å, and hollows of different stacking aren't told apart. Wavenumbers are with the slab held still, so by the reduced mass the stretch of a bond to one of its atoms is too low, by up to about half where that atom is much the lighter.", "search": "The learned potential PET-MAD relaxed 112 starts, which were made by docking it at random sites. It then tried 96 changes to the lowest. Another learned potential relaxed 144 more starts. DFT relaxed 4 of the proposed structures.", "known_errors": ["Against 9 binding energies of H, O and small molecules on Ru, Rh and Ir, derived from measurements, the mean absolute error was 0.33 eV (29% of the mean size) in rev-vdW-DF2, 0.49 (43%) in r²SCAN+rVV10, 0.33 (29%) in optB88-vdW and 0.29 (25%) in RPBE. In rev-vdW-DF2, all of them were too strong. RPBE's error is mostly that of NH₃ and two alkanes, which it binds too weakly or not at all. In rev-vdW-DF2, 7 differences between them of over 0.2 eV (0.61 on average) were 25% off, and 100% had the right sign. So rev-vdW-DF2 missed our pass mark (0.2 eV and 25%, with differences under 50% off and 85% right in sign). Trends between faces are barely tested. No measured case had a halogen, a precursor or a large ligand, or was on Mo or a compound.", "A random 75 early fragments were searched again, about three times as hard and from another seed. In rev-vdW-DF2 that found a state over 0.1 eV lower (3% of a mean formation energy) in 6 of them, by at most 0.8 eV. The larger ones among them had had about 50 to 65 starts on PET-MAD, where later ones have 112."], "first_starts_that_became_something_else_on_PET-MAD": {"SiIOCH(CH2N(CH3)2)(CH3)* + I*": 40, "SiOCH(CH2N(CH3)2)(CH3)* + 2 I*": 8, "cyclo[CH(CH3)CH2N(CH3)2SiI2O]*": 3, "cyclo[CH(CH3)CH2N(CH3)2SiO]* + 2 I*": 2, "others": 2}, "formation_energy_eV": {"reaction": "5 CH4(g) + NH3(g) + H2O(g) + SiH4(g) + 2 HI(g) → SiI2OCH(CH2N(CH3)2)(CH3)* + 9.5 H2(g)", "rev-vdW-DF2": -0.3, "r²SCAN+rVV10": -0.15, "optB88-vdW": -0.39, "signs": "differ, but only by RPBE's"}, "in_rev-vdW-DF2": {"bonded": "N to 1 Si; Si to 1 Si; I to 1 Ni (×2)", "bonds_to_the_slab_Å": {"N10–Si(s)": [2.11], "Si20–Si(s)": [2.33], "I21–Ni(s)": [2.84], "I22–Ni(s)": [2.83]}, "own_bonds_Å": {"C1–C5": 1.52, "C5–C7": 1.53, "C7–N10": 1.51, "N10–C11": 1.49, "N10–C15": 1.5, "C5–O19": 1.44, "O19–Si20": 1.67, "Si20–I21": 2.62, "Si20–I22": 2.55}, "bader_charge_e": -0.37, "bader_charges_e": {"C1": 0.02, "C5": 0.47, "C7": 0.27, "N10": -1.08, "C11": 0.27, "C15": 0.26, "O19": -1.34, "Si20": 1.19, "I21": -0.37, "I22": -0.37}, "work_function_eV": {"clean": 5.02, "with_it": 4.01}, "d_band_centre_of_the_bonded_atoms_when_clean_eV": -1.77, "largest_move_of_a_slab_atom_Å": 0.51, "wavenumbers_cm-1": "30 35 42 58 66 75 88 100 112 135 151 176 202 217 221 240 263 283 297 320 335 373 432 449 495 521 689 806 868 889 918 962 982 1028 1074 1077 1116 1136 1167 1204 1207 1268 1309 1354 1368 1379 1392 1407 1416 1421 1432 1435 1438 1440 2654 2914 2920 2924 2943 2991 2992 3000 3014 3018 3026 3049", "poses_and_their_eV_above_it_on_the_structures_mesh": [["N to 1 Si; Si to 1 Si; I to 1 Ni (×2)", 0.0], ["N to 1 Si; Si to 1 Si; I to 1 Ni", 0.01], ["N to 1 Si; O to 1 Si; Si to 2 Ni and 1 Si; I to 1 Ni", 0.11], ["N to 1 Si; Si to 1 Si; I to 1 Ni", 0.16]], "structure_Å": "C1 0.00 0.00 3.52; H2 0.22 -0.13 4.59; H3 -0.88 -0.60 3.26; H4 -0.24 1.05 3.31; C5 1.19 -0.44 2.67; H6 0.90 -0.31 1.60; C7 2.38 0.46 2.98; H8 2.69 0.30 4.04; H9 2.02 1.49 2.88; N10 3.64 0.39 2.16; C11 4.37 -0.88 2.45; H12 5.30 -0.90 1.85; H13 4.62 -0.92 3.52; H14 3.74 -1.74 2.19; C15 4.50 1.53 2.59; H16 5.46 1.48 2.06; H17 4.00 2.48 2.34; H18 4.68 1.46 3.68; O19 1.47 -1.84 2.89; Si20 0.73 -3.10 2.09; I21 -1.70 -3.69 2.89; I22 2.29 -5.04 2.68; Si(s) 3.29 0.68 0.10; Si(s) -0.10 -3.04 -0.08; Ni(s) -2.39 -3.25 0.17; Ni(s) 3.50 -5.29 0.13"}, "doubts": ["Some of these results are doubtful; see the notes after them."], "notes_on_the_results": {"doubts": ["It moves distant atoms of the slab by up to 0.42 Å, so its energy may include a change of the face itself."]}, "run_times": ["a search for a fragment's poses with the learned potential PET-MAD (142 atoms): 2,507 s on 16 vCPUs (Intel Xeon).", "relaxations with a learned potential, and not DFT (142 atoms): 39 s on one shared H100.", "rev-vdW-DF2 relaxation of a slab, 5 runs (120 to 142 atoms): 128 to 645 s each on 16 vCPUs (Intel Xeon).", "rev-vdW-DF2 single point on a slab, with a search for lower electronic states, 4 runs (120 to 142 atoms): 95 to 746 s each on 16 vCPUs (AMD EPYC, Intel Xeon).", "r²SCAN+rVV10 single point on a slab, with a search for lower electronic states, 2 runs (120 to 142 atoms): 472 to 936 s each on 16 vCPUs (Intel Xeon).", "optB88-vdW single point on a slab, with a search for lower electronic states, 2 runs (120 to 142 atoms): 124 to 204 s each on 16 vCPUs (AMD EPYC, Intel Xeon).", "RPBE single point on a slab, with a search for lower electronic states, 2 runs (120 to 142 atoms): 119 to 231 s each on 16 vCPUs (Intel Xeon).", "rev-vdW-DF2 force constants of an adsorbate by finite differences in the DFT code, 4 runs (142 atoms): 1,058 to 2,425 s each on 16 vCPUs (AMD EPYC, Intel Xeon)."]}